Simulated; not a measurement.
{"title": "Electromigration: the electrons' wind on dissolved Cr as it jumps into a vacancy of Ta", "method": "Plane-wave PAW DFT, at 570 eV with a Fermi–Dirac smearing of 0.1 eV and no spin–orbit coupling, in a cell of 64 sites at the cold lattice. r²SCAN relaxed this named jump's ends, from shaken starts, and its path, by a nudged elastic band of five images, and searched its start and top for lower electronic states. Other routes through the crystal weren't searched here. On a spline through that band, and with no further relaxation, 19 images (half of them by symmetry) gave self-consistent Hamiltonians on 5×5×5 k-points, which the program projected on s, p and d orbitals on 2×2×2. The highest energy is that of a parabola through the top three. The wind is from our own script, and not from that program. It sets each Hamiltonian into the infinite crystal, solves for the scattered waves at the Fermi level (broadened by 0.06 eV) to all orders, fills them as a current would with one relaxation time for all, in both spins, and sums their work on the atom and its yielding neighbours. Between images it interpolates the Hamiltonians by a cubic, and takes more points of that wherever the force peaks. PBEsol and RPBE take the same path, scaled to each one's own volume of the crystal, and start from the same spin state. This is a jump in the bulk, whereas atoms in a thin line mostly move along its boundaries and faces.", "our tests": "From cells of 64 sites to ones of 108 or 125, r²SCAN's K changed by 1 to 11% for the own atoms of Al, Cu and Mo, by 9 µΩ·cm (over half of a value near zero) for Rh's, and by 40% for Ni in NiAl. From about 100 sites to twice as many, it changed by 7% for that jump and by 4% for one of Al in CuAl2. Twice as many images changed it by 2% or less for Mn in Cu and Nb in Al3Nb, by 3 and 12 µΩ·cm (17% and nearly all, of values near zero) for Ir in IrAl and Rh in RhSi, and by 6 to 48% for Co in Cu, Rh, Ir, W and Co2Si, whose electronic state seems to switch on the way. A band of 11 images changed it by at most 5% in five crooked jumps, and twice the broadening raised Mo's by 11%. On unrelaxed jumps in PBEsol, a rough second route through the program's own linear response gave the force at the top within about 15% in Cu and Al and 35% in Mo. The single relaxation time is untested, and matters most where electrons and holes nearly cancel.", "lab check": "This method missed its lab check. Against 14 firmly measured effective charges times resistivities, nearly all in noble or simple metals, the main method had the wrong sign in 1 (sodium, whose cold cell distorted), and erred by a factor of 1.7 on average, with a wrong sign counted as tenfold. Against 14 less certain ones it had the wrong sign in 4, and the factor was 3.3. In transition metals its sign was wrong in 3 of 4. Most measurements include the direct force, and laboratories differ severalfold. We found none for Ru, Mo, Rh, Ir, W or a compound.", "host": {"formula": "Ta", "structure": "bcc", "space group": "Im-3m (229)", "a, b and c in r²SCAN, Å": [3.305, 3.305, 3.305]}, "jump": {"sites": "from the Ta site to another", "length, Å": 2.86, "in units of a, b and c": [0.5, 0.5, 0.5]}, "result": {"about": "K is the current's work over the whole jump, divided by the jump's length, the charge e and the current density. It's negative where the atom is pushed along the electrons' flow, towards the anode, and K over the metal's resistivity is the wind's part of this jump's effective charge Z*. The field's direct force isn't in it. An element's measured Z* combines all the jumps that carry it through the crystal, and a solute's also has the flow of vacancies around it.", "the wind's coefficient K, in µΩ·cm, for a current along the jump": {"r²SCAN": 66, "PBEsol": 92, "RPBE": 78}, "K with the Fermi level 0.05 eV lower and higher, in r²SCAN": [64, 70], "direction": "As calculated, with the current along the jump, the wind pushes it against the electrons' flow in each method, and their range is 33% of their mean. K's real sign may be the opposite, since this method often had the wrong sign against the few, uncertain measurements in transition metals. This record's doubts may reach the sign too.", "the size of its mean force at 10 MA/cm², in r²SCAN, eV/µm": 0.066, "the highest energy over the start, with no current, eV": {"r²SCAN": 0.83, "PBEsol": 0.82, "RPBE": 0.71}, "rates": {"about": "The common logarithm of (kT/h) exp(−E/kT), per second, for this jump once the vacancy is there, with the highest energy as E. The prefactor is assumed, so it may be a power of ten or two off. In our tests, larger cells changed such barriers by up to 7%, or by up to about 2.5 powers of ten at 105 °C.", "105 °C": {"r²SCAN": 1.8, "PBEsol": 2.0, "RPBE": 3.4}, "400 °C": {"r²SCAN": 6.9, "PBEsol": 7.0, "RPBE": 7.8}}}, "along the path, in r²SCAN": {"the atom's progress along the jump at each image, Å": [-0.02, 0.13, 0.29, 0.45, 0.61, 0.77, 0.94, 1.1, 1.27, 1.43, 1.59, 1.76, 1.92, 2.09, 2.25, 2.41, 2.57, 2.73, 2.89], "energy at each image, eV": [0.0, 0.04, 0.14, 0.28, 0.44, 0.6, 0.72, 0.8, 0.83, 0.83, 0.83, 0.8, 0.72, 0.6, 0.44, 0.28, 0.14, 0.04, 0.0], "K in each stretch between images, µΩ·cm": [64, 61, 59, 65, 76, 79, 73, 61, 48, 49, 61, 73, 79, 76, 65, 59, 61, 64], "its nearest atoms in r²SCAN, Å": {"at the start": ["3 Ta at 2.82", "4 Ta at 2.86", "1 Ta at 3.23", "2 Ta at 3.24", "3 Ta at 3.30"], "at the top": ["6 Ta at 2.76"]}, "its moment at each image, μB": [2.9, 2.9, 3.0, 3.0, 3.0, 3.0, 3.0, 3.0, 2.9, 2.9, 2.9, 3.0, 3.0, 3.0, 3.0, 3.0, 3.0, 2.9, 2.9], "the whole defect's resistivity, µΩ·cm per at.%": {"by our script, with Ziman's formula, along the jump": {"at the start": 8.47, "at the middle image": 11.1}, "at the start, as a mean over directions": {"by that formula": 8.43, "by the program's own solver, in r²SCAN": 8.18}}}, "doubts": ["Some of these results are doubtful; see the notes after them."], "series": ["The electrons' wind on dissolved Cr in conductors for wiring", "The electrons' wind on atoms that jump 2.86 Å into a vacancy of Ta"], "structures, in r²SCAN": {"crystal": {"primitive vectors, Å": [[-1.6527, 1.6527, 1.6527], [1.6527, -1.6527, 1.6527], [1.6527, 1.6527, -1.6527]], "atoms, Å": ["Ta 0 0 0"], "supercell, in primitive vectors": [[4, 0, 0], [0, 4, 0], [0, 0, 4]]}, "the jump's two sites, Å": [[0.0, 0.0, 0.0], [1.6527, 1.6527, 1.6527]], "the atom and its nearest at the start, from its first site": ["Cr -0.014 -0.015 -0.014", "Ta 1.644 -1.625 -1.624", "Ta -1.625 -1.626 1.644", "Ta -1.625 1.643 -1.625", "Ta 1.618 -1.709 1.616", "Ta -1.667 -1.667 -1.666", "Ta 1.618 1.615 -1.711", "Ta -1.712 1.616 1.615", "Ta 0.102 3.215 0.101", "Ta 0.1 0.102 3.218", "Ta 3.22 0.102 0.1", "Ta -0.018 -3.311 -0.018", "Ta -3.312 -0.02 -0.02", "Ta -0.018 -0.019 -3.312", "Ta 0.075 3.221 3.222", "Ta 3.221 0.078 3.223", "Ta 3.225 3.223 0.074", "Ta -0.002 -3.295 -3.294", "Ta -3.295 -3.295 0", "Ta -3.295 -0.002 -3.296"], "the atom and its nearest at the top, from its first site": ["Cr 0.827 0.827 0.827", "Ta 1.608 1.606 -1.706", "Ta 1.607 -1.706 1.607", "Ta 0.046 3.359 0.046", "Ta 0.045 0.047 3.359", "Ta 3.361 0.047 0.046", "Ta -1.709 1.606 1.606", "Ta 3.187 0.091 3.187", "Ta -1.534 1.561 -1.534", "Ta 0.089 3.186 3.188", "Ta 1.563 -1.533 -1.534", "Ta -1.538 -1.538 1.567", "Ta 3.191 3.191 0.085", "Ta 3.26 3.259 3.257", "Ta -1.607 -1.606 -1.604", "Ta 1.658 5.036 1.657", "Ta -0.005 -3.384 -0.004", "Ta -3.385 -0.006 -0.006", "Ta 5.038 1.659 1.658", "Ta 1.656 1.657 5.039", "Ta -0.004 -0.004 -3.386"]}, "notes_on_the_results": {"doubts": ["The functionals differ widely here. A magnetic defect's scattering depends on how near each puts its spin-split levels to the Fermi level, so the first one's value is no surer than the others'."]}, "run_times": ["r²SCAN relaxation of the perfect crystal (1 atoms): 8 s on 8 vCPUs (AMD EPYC).", "r²SCAN relaxations and nudged elastic band in the DFT code (63 atoms): 21,664 s on 16 vCPUs (Intel Xeon).", "r²SCAN single points along a jump, with their models in local orbitals, in the DFT code (63 atoms): 4,444 s on 16 vCPUs (AMD EPYC 9R45).", "PBEsol stresses of the perfect crystal, for its volume, in the DFT code (1 atoms): 8 s on 8 vCPUs (AMD EPYC).", "PBEsol single points along a jump, with their models in local orbitals, in the DFT code (63 atoms): 5,895 s on 16 vCPUs (Intel Xeon).", "RPBE stresses of the perfect crystal, for its volume, in the DFT code (1 atoms): 8 s on 8 vCPUs (AMD EPYC).", "RPBE single points along a jump, with their models in local orbitals, in the DFT code (63 atoms): 3,078 s on 16 vCPUs (AMD EPYC 9R45).", "r²SCAN residual resistivity in the DFT code (63 atoms): 1,232 s on 16 vCPUs (AMD EPYC 9755)."]}